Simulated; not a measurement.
{"formula": "CaF2", "space_group": "Fm-3m", "property": "sound speeds, the Debye temperature, and rough estimates of the thermal conductivity", "method": {"name": "Christoffel's equation for sound, starting from the crystal as relaxed in BEEF-vdW", "program": "VASP 6.6.1", "run_in": "BEEF-vdW", "by_quantity": ["Debye temperature, longitudinal speed of sound, transverse speed of sound: BEEF-vdW, from the elastic constants"], "in_general": "The elastic constants, from strained cells in the ground state's own method, give the speeds and the Debye temperature. Cahill's model gives the conductivity of a glass, and Slack's formula a rough one for the crystal, with no scattering calculated and the anharmonicity guessed from Poisson's ratio. In our test on 51 measured crystals, with r²SCAN's elastic constants, Slack's was typically off by a factor of 2.6, either way. The ground state's own program gives the stresses. Our own scripts fit the elastic constants to them, and apply the published formulas."}, "values": {"longitudinal_sound_speed_of_a_polycrystal_in_km/s": 6.23, "shear_sound_speed_of_a_polycrystal_in_km/s": 3.43, "Debye_mean_of_the_sound_speeds_in_km/s": 3.77, "highest_sound_speed_in_any_direction_in_km/s": 6.94, "lowest_sound_speed_in_any_direction_in_km/s": 2.92, "acoustic_impedance_of_a_polycrystal_in_MRayl": 18.8, "Debye_temperature_from_the_elastic_constants_in_K": 462, "least_lattice_thermal_conductivity_at_300_K_by_Cahill's_model_in_W/(m_K)": 1.06, "lattice_thermal_conductivity_at_300_K_by_Slack's_formula_in_W/(m_K)": 11.4}, "structure": {"cell": {"a": 5.562}, "sites": [["Ca", "4a", 0, 0, 0], ["F", "8c", 0.25, 0.25, 0.25]], "relaxed_in": "BEEF-vdW", "starting_structure": "a measured one from the Crystallography Open Database"}, "notes_on_the_results": {"notes": ["Sound, from the elastic constants by VASP's BEEF-vdW: in a polycrystal 6.23 km/s lengthwise and 3.43 in shear, from a bulk modulus of 69.4 GPa, a shear modulus of 35.6 GPa and a density of 3.01 g/cm³. Its acoustic impedance is 18.8 MRayl.", "The three waves' speeds in km/s are 6.94, 2.92 and 2.92 along a. Over all directions they range from 2.92 to 6.94.", "Debye temperature: 462 K, from a mean speed of 3.77 km/s, which is over the single crystal's directions and weights the slowest waves most.", "Cahill's model gives 1.06 W/(m K) at 300 K for the conductivity that its lattice would have as a glass, which is roughly the least that it could have.", "Slack's formula gives 11 W/(m K) at 300 K, for 3 atoms in the primitive cell and a Grüneisen parameter of 1.66, which is only guessed from Poisson's ratio, 0.28. No scattering of phonons was calculated."]}, "run_times": {"this_calculation": ["The learned potential PET-OMat, finite-difference Hessian to precondition DFT's relaxation, 2 runs (3 atoms): 8 s each on 4 vCPUs (AMD EPYC).", "VASP, BEEF-vdW relaxation in a fixed cell for the elastic constants, 2 runs (3 atoms, 432 k-points, 2 steps): 38 to 40 s each on 16 vCPUs (AMD EPYC).", "Together these used 22 vCPU-minutes."]}}